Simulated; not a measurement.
{"material": "amorphous Y₀.₇Ba₀.₃O₁.₃₅ on GaN", "family": "amorphous insulators on GaN and silicon carbide", "design": {"channel": "GaN", "host": "Y", "guest": "Ba", "share": 0.3, "nitrogen": 0}, "what": "one periodic stack of amorphous Y₀.₇Ba₀.₃O₁.₃₅ and GaN(0001), with two interfaces", "formula": "Ba13Ga120Y30H18N120O67", "method": "Quenched from the melt with the learned potential PET-MAD, and partly relaxed in r²SCAN with the channel's inner planes held. The barriers use this stack's line-up, HSE06 edges for the channel, and dielectric-dependent PBE0 edges for the vibrating glass. The channel is two mirrored halves, whose backs are capped with hydrogen and face each other across a gap.", "check_against_measurements": {"summary": "Barriers for holes were compared with 18 photoemission values from three groups, mostly of simple oxides on GaN. A change of insulator within one group's values was 0.63 eV off, against 1.03 eV for predicting no change, but among the metal oxides alone it was hardly better than predicting no change. Barriers for electrons failed the same check (1.6 eV off, no better than no change), and oxynitrides, the interface's own dipole and the other properties are unchecked.", "properties": {"barrier for holes": {"bar": "missed, with an error in a change of 0.63 eV, where 0.5 was allowed and predicting no change gives 1.03", "least_change_taken_as_resolved": "0.65 eV"}}, "failed": {"barrier for electrons": "an error in a change of 1.63 eV, against a bar of 0.50 and 1.60 for predicting no change"}}, "known_limit": "Against 12 measured cases on GaN and SiC, ten of this method's conduction edges were within about 0.8 eV, as often high as low. MgO's was about 3 eV too low, and that of an oxide of Al and Ti 1.5 eV too high. So a change in the barrier for electrons between insulators was no better than predicting none.", "caveats": ["By our own rule, a cell is partly crystallised if its cations' strongest Bragg peak is over half a perfect crystal's. Glassy ones have 0.15 to 0.4 of it, and some lie between.", "The hybrid's gaps of these glasses can miss those of real films by about 2 eV either way. Silica's is 9.9 eV against a measured 8.9 (Afanas'ev and Stesmans, 2000), and MgO's barriers on GaN are 2.3 eV for holes and 0.1 for electrons, against a measured 1.2 and 2.8 (Supardan and colleagues, 2019)."], "quench_ps": 13.8, "partly_crystallised": false, "strongest_bragg_peak_of_the_cations": 0.289, "barriers_ev": {"electrons": 0.758, "holes": 1.243}, "r2scan_gap_at_one_k_point_ev": 1.754, "largest_force_left_ev_angstrom": 0.287, "structure_from_learned_potential": {"lattice_angstrom": [[9.567, 5.524, 0.0], [-9.567, 5.524, 0.0], [0.0, 0.0, 48.928]], "sites_fractional": [["Ga", 0.9987, 0.5026, 0.5736], ["Ga", 0.1719, 0.8338, 0.5742], ["Ga", 0.9995, 0.9992, 0.5594], ["Ga", 0.1702, 0.334, 0.5729], ["Ga", 0.3319, 0.6651, 0.5754], ["Ga", 0.3342, 0.1644, 0.5725], ["Ga", 0.4994, 0.4972, 0.5746], ["Ga", 0.6629, 0.8295, 0.5754], ["Ga", 0.5082, 0.004, 0.5743], ["Ga", 0.6686, 0.3351, 0.5752], ["Ga", 0.8347, 0.6688, 0.5749], ["Ga", 0.8371, 0.1662, 0.5731], ["N", 0.167, 0.6669, 0.5605], ["N", 0.3385, 0.0001, 0.5604], ["N", 0.1688, 0.1675, 0.5586], ["N", 0.3354, 0.5002, 0.5606], ["N", 0.4999, 0.8328, 0.5612], ["N", 0.4998, 0.3321, 0.5605], ["N", 0.666, 0.6657, 0.5613], ["N", 0.8289, 0.9953, 0.5592], ["N", 0.6729, 0.1704, 0.5604], ["N", 0.8326, 0.5032, 0.5606], ["N", 0.0033, 0.8323, 0.5595], ["N", 0.0027, 0.3345, 0.5605], ["Ga", 0.1672, 0.6662, 0.5209], ["Ga", 0.3343, 0.9996, 0.5207], ["Ga", 0.1716, 0.1715, 0.5185], ["Ga", 0.3347, 0.5013, 0.5209], ["Ga", 0.4992, 0.8329, 0.5213], ["Ga", 0.5012, 0.3342, 0.5208], ["Ga", 0.6664, 0.6665, 0.5213], ["Ga", 0.8275, 0.9992, 0.5189], ["Ga", 0.6667, 0.1676, 0.5208], ["Ga", 0.8328, 0.4997, 0.5209], ["Ga", 0.0003, 0.8276, 0.5191], ["Ga", 0.0004, 0.3339, 0.5207], ["N", 0.0, 0.5, 0.5073], ["N", 0.1667, 0.8333, 0.5073], ["N", 0.0, 0.0, 0.5073], ["N", 0.1667, 0.3333, 0.5073], ["N", 0.3333, 0.6667, 0.5073], ["N", 0.3333, 0.1667, 0.5073], ["N", 0.5, 0.5, 0.5073], ["N", 0.6667, 0.8333, 0.5073], ["N", 0.5, 0.0, 0.5073], ["N", 0.6667, 0.3333, 0.5073], ["N", 0.8333, 0.6667, 0.5073], ["N", 0.8333, 0.1667, 0.5073], ["Ga", 0.0, 0.5, 0.4673], ["Ga", 0.1667, 0.8333, 0.4673], ["Ga", 0.0, 0.0, 0.4673], ["Ga", 0.1667, 0.3333, 0.4673], ["Ga", 0.3333, 0.6667, 0.4673], ["Ga", 0.3333, 0.1667, 0.4673], ["Ga", 0.5, 0.5, 0.4673], ["Ga", 0.6667, 0.8333, 0.4673], ["Ga", 0.5, 0.0, 0.4673], ["Ga", 0.6667, 0.3333, 0.4673], ["Ga", 0.8333, 0.6667, 0.4673], ["Ga", 0.8333, 0.1667, 0.4673], ["N", 0.1667, 0.6667, 0.4542], ["N", 0.3333, 1.0, 0.4542], ["N", 0.1667, 0.1667, 0.4542], ["N", 0.3333, 0.5, 0.4542], ["N", 0.5, 0.8333, 0.4542], ["N", 0.5, 0.3333, 0.4542], ["N", 0.6667, 0.6667, 0.4542], ["N", 0.8333, 1.0, 0.4542], ["N", 0.6667, 0.1667, 0.4542], ["N", 0.8333, 0.5, 0.4542], ["N", 0.0, 0.8333, 0.4542], ["N", 1.0, 0.3333, 0.4542], ["Ga", 0.1667, 0.6667, 0.4142], ["Ga", 0.3333, 1.0, 0.4142], ["Ga", 0.1667, 0.1667, 0.4142], ["Ga", 0.3333, 0.5, 0.4142], ["Ga", 0.5, 0.8333, 0.4142], ["Ga", 0.5, 0.3333, 0.4142], ["Ga", 0.6667, 0.6667, 0.4142], ["Ga", 0.8333, 1.0, 0.4142], ["Ga", 0.6667, 0.1667, 0.4142], ["Ga", 0.8333, 0.5, 0.4142], ["Ga", 0.0, 0.8333, 0.4142], ["Ga", 1.0, 0.3333, 0.4142], ["N", 0.0, 0.5, 0.4011], ["N", 0.1667, 0.8333, 0.4011], ["N", 0.0, 0.0, 0.4011], ["N", 0.1667, 0.3333, 0.4011], ["N", 0.3333, 0.6667, 0.4011], ["N", 0.3333, 0.1667, 0.4011], ["N", 0.5, 0.5, 0.4011], ["N", 0.6667, 0.8333, 0.4011], ["N", 0.5, 0.0, 0.4011], ["N", 0.6667, 0.3333, 0.4011], ["N", 0.8333, 0.6667, 0.4011], ["N", 0.8333, 0.1667, 0.4011], ["Ga", 0.0, 0.5, 0.3611], ["Ga", 0.1667, 0.8333, 0.3611], ["Ga", 0.0, 0.0, 0.3611], ["Ga", 0.1667, 0.3333, 0.3611], ["Ga", 0.3333, 0.6667, 0.3611], ["Ga", 0.3333, 0.1667, 0.3611], ["Ga", 0.5, 0.5, 0.3611], ["Ga", 0.6667, 0.8333, 0.3611], ["Ga", 0.5, 0.0, 0.3611], ["Ga", 0.6667, 0.3333, 0.3611], ["Ga", 0.8333, 0.6667, 0.3611], ["Ga", 0.8333, 0.1667, 0.3611], ["N", 0.1667, 0.6667, 0.348], ["N", 0.3333, 1.0, 0.348], ["N", 0.1667, 0.1667, 0.348], ["N", 0.3333, 0.5, 0.348], ["N", 0.5, 0.8333, 0.348], ["N", 0.5, 0.3333, 0.348], ["N", 0.6667, 0.6667, 0.348], ["N", 0.8333, 1.0, 0.348], ["N", 0.6667, 0.1667, 0.348], ["N", 0.8333, 0.5, 0.348], ["N", 0.0, 0.8333, 0.348], ["N", 1.0, 0.3333, 0.348], ["H", 0.3333, 1.0, 0.3272], ["H", 0.1667, 0.1667, 0.3272], ["H", 0.3333, 0.5, 0.3272], ["H", 0.5, 0.8333, 0.3272], ["H", 0.6667, 0.6667, 0.3272], ["H", 0.6667, 0.1667, 0.3272], ["H", 0.8333, 0.5, 0.3272], ["H", 0.0, 0.8333, 0.3272], ["H", 1.0, 0.3333, 0.3272], ["Ga", 0.0044, 0.5064, 0.0027], ["Ga", 0.1732, 0.8313, 0.0005], ["Ga", 0.0049, 0.0011, 0.998], ["Ga", 0.1617, 0.3342, 0.9991], ["Ga", 0.338, 0.665, 0.999], ["Ga", 0.336, 0.1676, 0.9978], ["Ga", 0.5089, 0.5044, 0.9968], ["Ga", 0.6767, 0.8361, 0.9978], ["Ga", 0.502, 0.9994, 0.0066], ["Ga", 0.6742, 0.3343, 0.9945], ["Ga", 0.8368, 0.6677, 0.0081], ["Ga", 0.8314, 0.1572, 0.0011], ["N", 0.1758, 0.6689, 0.0145], ["N", 0.336, 0.0022, 0.0136], ["N", 0.1692, 0.1685, 0.0121], ["N", 0.3378, 0.4981, 0.0119], ["N", 0.5073, 0.8336, 0.0124], ["N", 0.5072, 0.3348, 0.0102], ["N", 0.6695, 0.6687, 0.0134], ["N", 0.8388, 0.996, 0.0138], ["N", 0.6681, 0.1683, 0.0128], ["N", 0.8316, 0.4982, 0.0141], ["N", 0.0065, 0.8346, 0.0132], ["N", 0.9947, 0.3318, 0.0137], ["Ga", 0.1685, 0.6672, 0.0536], ["Ga", 0.3326, 0.0012, 0.0537], ["Ga", 0.1671, 0.1674, 0.0521], ["Ga", 0.3338, 0.499, 0.052], ["Ga", 0.5008, 0.8315, 0.0532], ["Ga", 0.5016, 0.3339, 0.051], ["Ga", 0.6643, 0.6665, 0.0535], ["Ga", 0.8341, 0.9989, 0.053], ["Ga", 0.6687, 0.1694, 0.0532], ["Ga", 0.8323, 0.4972, 0.0539], ["Ga", 0.0026, 0.836, 0.0537], ["Ga", 1.0, 0.3327, 0.0532], ["N", 0.0, 0.5, 0.0662], ["N", 0.1667, 0.8333, 0.0662], ["N", 0.0, 0.0, 0.0662], ["N", 0.1667, 0.3333, 0.0662], ["N", 0.3333, 0.6667, 0.0662], ["N", 0.3333, 0.1667, 0.0662], ["N", 0.5, 0.5, 0.0662], ["N", 0.6667, 0.8333, 0.0662], ["N", 0.5, 0.0, 0.0662], ["N", 0.6667, 0.3333, 0.0662], ["N", 0.8333, 0.6667, 0.0662], ["N", 0.8333, 0.1667, 0.0662], ["Ga", 0.0, 0.5, 0.1062], ["Ga", 0.1667, 0.8333, 0.1062], ["Ga", 0.0, 0.0, 0.1062], ["Ga", 0.1667, 0.3333, 0.1062], ["Ga", 0.3333, 0.6667, 0.1062], ["Ga", 0.3333, 0.1667, 0.1062], ["Ga", 0.5, 0.5, 0.1062], ["Ga", 0.6667, 0.8333, 0.1062], ["Ga", 0.5, 0.0, 0.1062], ["Ga", 0.6667, 0.3333, 0.1062], ["Ga", 0.8333, 0.6667, 0.1062], ["Ga", 0.8333, 0.1667, 0.1062], ["N", 0.1667, 0.6667, 0.1192], ["N", 0.3333, 1.0, 0.1192], ["N", 0.1667, 0.1667, 0.1192], ["N", 0.3333, 0.5, 0.1192], ["N", 0.5, 0.8333, 0.1192], ["N", 0.5, 0.3333, 0.1192], ["N", 0.6667, 0.6667, 0.1192], ["N", 0.8333, 1.0, 0.1192], ["N", 0.6667, 0.1667, 0.1192], ["N", 0.8333, 0.5, 0.1192], ["N", 0.0, 0.8333, 0.1192], ["N", 1.0, 0.3333, 0.1192], ["Ga", 0.1667, 0.6667, 0.1592], ["Ga", 0.3333, 1.0, 0.1592], ["Ga", 0.1667, 0.1667, 0.1592], ["Ga", 0.3333, 0.5, 0.1592], ["Ga", 0.5, 0.8333, 0.1592], ["Ga", 0.5, 0.3333, 0.1592], ["Ga", 0.6667, 0.6667, 0.1592], ["Ga", 0.8333, 1.0, 0.1592], ["Ga", 0.6667, 0.1667, 0.1592], ["Ga", 0.8333, 0.5, 0.1592], ["Ga", 0.0, 0.8333, 0.1592], ["Ga", 1.0, 0.3333, 0.1592], ["N", 0.0, 0.5, 0.1723], ["N", 0.1667, 0.8333, 0.1723], ["N", 0.0, 0.0, 0.1723], ["N", 0.1667, 0.3333, 0.1723], ["N", 0.3333, 0.6667, 0.1723], ["N", 0.3333, 0.1667, 0.1723], ["N", 0.5, 0.5, 0.1723], ["N", 0.6667, 0.8333, 0.1723], ["N", 0.5, 0.0, 0.1723], ["N", 0.6667, 0.3333, 0.1723], ["N", 0.8333, 0.6667, 0.1723], ["N", 0.8333, 0.1667, 0.1723], ["Ga", 0.0, 0.5, 0.2123], ["Ga", 0.1667, 0.8333, 0.2123], ["Ga", 0.0, 0.0, 0.2123], ["Ga", 0.1667, 0.3333, 0.2123], ["Ga", 0.3333, 0.6667, 0.2123], ["Ga", 0.3333, 0.1667, 0.2123], ["Ga", 0.5, 0.5, 0.2123], ["Ga", 0.6667, 0.8333, 0.2123], ["Ga", 0.5, 0.0, 0.2123], ["Ga", 0.6667, 0.3333, 0.2123], ["Ga", 0.8333, 0.6667, 0.2123], ["Ga", 0.8333, 0.1667, 0.2123], ["N", 0.1667, 0.6667, 0.2254], ["N", 0.3333, 1.0, 0.2254], ["N", 0.1667, 0.1667, 0.2254], ["N", 0.3333, 0.5, 0.2254], ["N", 0.5, 0.8333, 0.2254], ["N", 0.5, 0.3333, 0.2254], ["N", 0.6667, 0.6667, 0.2254], ["N", 0.8333, 1.0, 0.2254], ["N", 0.6667, 0.1667, 0.2254], ["N", 0.8333, 0.5, 0.2254], ["N", 0.0, 0.8333, 0.2254], ["N", 1.0, 0.3333, 0.2254], ["H", 0.3333, 1.0, 0.2463], ["H", 0.1667, 0.1667, 0.2463], ["H", 0.3333, 0.5, 0.2463], ["H", 0.5, 0.8333, 0.2463], ["H", 0.6667, 0.6667, 0.2463], ["H", 0.6667, 0.1667, 0.2463], ["H", 0.8333, 0.5, 0.2463], ["H", 0.0, 0.8333, 0.2463], ["H", 1.0, 0.3333, 0.2463], ["O", 0.9313, 0.194, 0.9087], ["O", 0.5475, 0.0503, 0.8485], ["Y", 0.0162, 0.3457, 0.6312], ["O", 0.4586, 0.7433, 0.8501], ["Y", 0.6641, 0.6536, 0.637], ["O", 0.2793, 0.6079, 0.7809], ["O", 0.7255, 0.3474, 0.9587], ["O", 0.1556, 0.9552, 0.6653], ["O", 0.4714, 0.3929, 0.7516], ["O", 0.0594, 0.7475, 0.9106], ["Y", 0.0848, 0.1926, 0.7538], ["Y", 0.4027, 0.206, 0.7787], ["O", 0.5326, 0.2736, 0.8139], ["O", 0.9529, 0.8249, 0.8382], ["Y", 0.0808, 0.1874, 0.8783], ["Y", 0.0882, 0.5241, 0.7546], ["O", 0.1956, 0.0937, 0.8535], ["Y", 0.4511, 0.8374, 0.7539], ["O", 0.6617, 0.34, 0.6117], ["Y", 0.4297, 0.8877, 0.8825], ["O", 0.6474, 0.9709, 0.7806], ["O", 0.5552, 0.6112, 0.8966], ["Ba", 0.6853, 0.828, 0.703], ["O", 0.0059, 0.4749, 0.914], ["O", 0.8238, 0.2446, 0.6611], ["O", 0.8604, 0.1451, 0.6099], ["Ba", 0.0068, 0.9841, 0.6207], ["O", 0.1692, 0.3086, 0.6103], ["O", 0.8844, 0.3801, 0.7248], ["Ba", 0.7757, 0.2329, 0.8773], ["O", 0.4946, 0.6198, 0.6688], ["Ba", 0.7499, 0.5111, 0.7378], ["Y", 0.1061, 0.8905, 0.8745], ["O", 0.2272, 0.9862, 0.7892], ["Ba", 0.8025, 0.5504, 0.8203], ["O", 0.2066, 0.7748, 0.8584], ["O", 0.9665, 0.9882, 0.777], ["Y", 0.7563, 0.1595, 0.7448], ["Y", 0.5221, 0.7136, 0.9332], ["O", 0.7413, 0.546, 0.6655], ["Y", 0.6408, 0.1506, 0.8092], ["O", 0.8455, 0.9391, 0.6622], ["Y", 0.3491, 0.0054, 0.6348], ["Y", 0.0027, 0.3298, 0.6957], ["O", 0.5382, 0.5355, 0.9598], ["Y", 0.3368, 0.314, 0.6361], ["O", 0.4342, 0.8972, 0.6624], ["O", 0.3044, 0.1486, 0.6098], ["O", 0.8505, 0.7106, 0.6115], ["Ba", 0.7108, 0.8189, 0.8617], ["O", 0.2418, 0.8009, 0.74], ["O", 0.9201, 0.1216, 0.719], ["O", 0.8473, 0.7764, 0.7383], ["Y", 0.4267, 0.5231, 0.7794], ["Ba", 0.4413, 0.2336, 0.8652], ["Ba", 0.3255, 0.3512, 0.9374], ["O", 0.294, 0.337, 0.8858], ["O", 0.6353, 0.6424, 0.7985], ["Y", 0.3424, 0.6735, 0.6531], ["O", 0.6316, 0.9129, 0.9051], ["O", 0.9679, 0.2941, 0.7725], ["O", 0.0162, 0.992, 0.9027], ["Y", 0.933, 0.3303, 0.9471], ["O", 0.2336, 0.2824, 0.7906], ["O", 0.67, 0.8372, 0.6133], ["Y", 0.3541, 0.5526, 0.8742], ["O", 0.1248, 0.509, 0.6659], ["Y", 0.7435, 0.8258, 0.7733], ["O", 0.5837, 0.9774, 0.7226], ["Y", 0.1708, 0.9742, 0.9363], ["O", 0.4513, 0.223, 0.6624], ["O", 0.0072, 0.5364, 0.9665], ["O", 0.1701, 0.0693, 0.7285], ["Y", 0.6923, 0.0157, 0.6376], ["Ba", 0.3812, 0.4178, 0.7051], ["Y", 0.6779, 0.3356, 0.6527], ["O", 0.3181, 0.651, 0.6119], ["O", 0.322, 0.6763, 0.9047], ["Ba", 0.0081, 0.6707, 0.6472], ["O", 0.1712, 0.405, 0.7282], ["Ba", 0.3753, 0.0167, 0.7038], ["O", 0.3524, 0.678, 0.9619], ["Y", 0.031, 0.3201, 0.8169], ["O", 0.1523, 0.2485, 0.67], ["O", 0.1272, 0.4416, 0.8547], ["Y", 0.0756, 0.0228, 0.8165], ["Y", 0.0468, 0.5718, 0.8764], ["O", 0.9841, 0.4915, 0.6106], ["O", 0.3236, 0.0059, 0.898], ["O", 0.4975, 0.4907, 0.6128], ["Y", 0.8507, 0.0015, 0.9339], ["O", 0.834, 0.3119, 0.8241], ["O", 0.1717, 0.8505, 0.6113], ["Y", 0.1719, 0.6645, 0.9386], ["O", 0.5342, 0.6996, 0.7482], ["O", 0.5311, 0.0238, 0.6117], ["Ba", 0.7873, 0.5596, 0.9276], ["O", 0.9717, 0.6255, 0.7701], ["Y", 0.0768, 0.8562, 0.7556], ["Ba", 0.3157, 0.8054, 0.8159], ["O", 0.8153, 0.1237, 0.9644], ["O", 0.3221, 0.1504, 0.9608], ["O", 0.0042, 0.9815, 0.9609], ["O", 0.825, 0.4922, 0.8711], ["O", 0.6938, 0.8316, 0.9607], ["O", 0.9645, 0.1289, 0.8381], ["Y", 0.0493, 0.0425, 0.6892], ["O", 0.1278, 0.3428, 0.9628], ["O", 0.5825, 0.1793, 0.7636], ["O", 0.1935, 0.8384, 0.9637]]}, "structure_after_r2scan": {"lattice_angstrom": [[9.567, 5.524, 0.0], [-9.567, 5.524, 0.0], [0.0, 0.0, 48.928]], "sites_fractional": [["Ga", 0.9977, 0.4994, 0.5746], ["Ga", 0.1663, 0.8305, 0.5748], ["Ga", 0.998, 0.9983, 0.5619], ["Ga", 0.1693, 0.3346, 0.5743], ["Ga", 0.3319, 0.6655, 0.5741], ["Ga", 0.3317, 0.1624, 0.5727], ["Ga", 0.5013, 0.4988, 0.5729], ["Ga", 0.6619, 0.8268, 0.5738], ["Ga", 0.5054, 0.9999, 0.5735], ["Ga", 0.6653, 0.3327, 0.5759], ["Ga", 0.831, 0.6673, 0.576], ["Ga", 0.8351, 0.1624, 0.5727], ["N", 0.1639, 0.6653, 0.5606], ["N", 0.335, 0.9969, 0.5608], ["N", 0.1667, 0.1676, 0.5593], ["N", 0.3335, 0.4985, 0.5604], ["N", 0.4996, 0.832, 0.5601], ["N", 0.4979, 0.3295, 0.5604], ["N", 0.6671, 0.665, 0.5602], ["N", 0.828, 0.9939, 0.5587], ["N", 0.6708, 0.1684, 0.5608], ["N", 0.8309, 0.5011, 0.5616], ["N", 0.9999, 0.8306, 0.5601], ["N", 0.0015, 0.332, 0.5609], ["Ga", 0.1664, 0.6661, 0.521], ["Ga", 0.3338, 0.999, 0.5209], ["Ga", 0.1703, 0.1707, 0.5192], ["Ga", 0.3338, 0.5004, 0.5208], ["Ga", 0.4994, 0.8329, 0.5207], ["Ga", 0.5009, 0.3335, 0.5208], ["Ga", 0.6671, 0.6665, 0.5207], ["Ga", 0.829, 0.9991, 0.5189], ["Ga", 0.6667, 0.1676, 0.521], ["Ga", 0.8326, 0.4998, 0.5216], ["Ga", 0.9998, 0.8283, 0.5197], ["Ga", 0.0007, 0.334, 0.5209], ["N", 0.0, 0.5, 0.5073], ["N", 0.1667, 0.8333, 0.5073], ["N", 0.0, 0.0, 0.5073], ["N", 0.1667, 0.3333, 0.5073], ["N", 0.3333, 0.6667, 0.5073], ["N", 0.3333, 0.1667, 0.5073], ["N", 0.5, 0.5, 0.5073], ["N", 0.6667, 0.8333, 0.5073], ["N", 0.5, 0.0, 0.5073], ["N", 0.6667, 0.3333, 0.5073], ["N", 0.8333, 0.6667, 0.5073], ["N", 0.8333, 0.1667, 0.5073], ["Ga", 0.0, 0.5, 0.4673], ["Ga", 0.1667, 0.8333, 0.4673], ["Ga", 0.0, 0.0, 0.4673], ["Ga", 0.1667, 0.3333, 0.4673], ["Ga", 0.3333, 0.6667, 0.4673], ["Ga", 0.3333, 0.1667, 0.4673], ["Ga", 0.5, 0.5, 0.4673], ["Ga", 0.6667, 0.8333, 0.4673], ["Ga", 0.5, 0.0, 0.4673], ["Ga", 0.6667, 0.3333, 0.4673], ["Ga", 0.8333, 0.6667, 0.4673], ["Ga", 0.8333, 0.1667, 0.4673], ["N", 0.1667, 0.6667, 0.4542], ["N", 0.3333, 1.0, 0.4542], ["N", 0.1667, 0.1667, 0.4542], ["N", 0.3333, 0.5, 0.4542], ["N", 0.5, 0.8333, 0.4542], ["N", 0.5, 0.3333, 0.4542], ["N", 0.6667, 0.6667, 0.4542], ["N", 0.8333, 1.0, 0.4542], ["N", 0.6667, 0.1667, 0.4542], ["N", 0.8333, 0.5, 0.4542], ["N", 0.0, 0.8333, 0.4542], ["N", 1.0, 0.3333, 0.4542], ["Ga", 0.1667, 0.6667, 0.4142], ["Ga", 0.3333, 1.0, 0.4142], ["Ga", 0.1667, 0.1667, 0.4142], ["Ga", 0.3333, 0.5, 0.4142], ["Ga", 0.5, 0.8333, 0.4142], ["Ga", 0.5, 0.3333, 0.4142], ["Ga", 0.6667, 0.6667, 0.4142], ["Ga", 0.8333, 1.0, 0.4142], ["Ga", 0.6667, 0.1667, 0.4142], ["Ga", 0.8333, 0.5, 0.4142], ["Ga", 0.0, 0.8333, 0.4142], ["Ga", 1.0, 0.3333, 0.4142], ["N", 0.0, 0.5, 0.4011], ["N", 0.1667, 0.8333, 0.4011], ["N", 0.0, 0.0, 0.4011], ["N", 0.1667, 0.3333, 0.4011], ["N", 0.3333, 0.6667, 0.4011], ["N", 0.3333, 0.1667, 0.4011], ["N", 0.5, 0.5, 0.4011], ["N", 0.6667, 0.8333, 0.4011], ["N", 0.5, 0.0, 0.4011], ["N", 0.6667, 0.3333, 0.4011], ["N", 0.8333, 0.6667, 0.4011], ["N", 0.8333, 0.1667, 0.4011], ["Ga", 0.0, 0.5, 0.3611], ["Ga", 0.1667, 0.8333, 0.3611], ["Ga", 0.0, 0.0, 0.3611], ["Ga", 0.1667, 0.3333, 0.3611], ["Ga", 0.3333, 0.6667, 0.3611], ["Ga", 0.3333, 0.1667, 0.3611], ["Ga", 0.5, 0.5, 0.3611], ["Ga", 0.6667, 0.8333, 0.3611], ["Ga", 0.5, 0.0, 0.3611], ["Ga", 0.6667, 0.3333, 0.3611], ["Ga", 0.8333, 0.6667, 0.3611], ["Ga", 0.8333, 0.1667, 0.3611], ["N", 0.1667, 0.6667, 0.348], ["N", 0.3333, 1.0, 0.348], ["N", 0.1667, 0.1667, 0.348], ["N", 0.3333, 0.5, 0.348], ["N", 0.5, 0.8333, 0.348], ["N", 0.5, 0.3333, 0.348], ["N", 0.6667, 0.6667, 0.348], ["N", 0.8333, 1.0, 0.348], ["N", 0.6667, 0.1667, 0.348], ["N", 0.8333, 0.5, 0.348], ["N", 0.0, 0.8333, 0.348], ["N", 1.0, 0.3333, 0.348], ["H", 0.3333, 1.0, 0.3272], ["H", 0.1667, 0.1667, 0.3272], ["H", 0.3333, 0.5, 0.3272], ["H", 0.5, 0.8333, 0.3272], ["H", 0.6667, 0.6667, 0.3272], ["H", 0.6667, 0.1667, 0.3272], ["H", 0.8333, 0.5, 0.3272], ["H", 0.0, 0.8333, 0.3272], ["H", 1.0, 0.3333, 0.3272], ["Ga", 0.0032, 0.5076, 0.0008], ["Ga", 0.172, 0.8349, 0.0005], ["Ga", 0.003, 0.0033, 0.999], ["Ga", 0.1603, 0.3352, 0.9989], ["Ga", 0.336, 0.6659, 0.9994], ["Ga", 0.3354, 0.1719, 0.998], ["Ga", 0.5065, 0.5059, 0.9974], ["Ga", 0.6753, 0.8386, 0.9988], ["Ga", 0.5015, 0.0014, 0.0066], ["Ga", 0.6728, 0.3352, 0.9954], ["Ga", 0.8362, 0.67, 0.008], ["Ga", 0.8332, 0.1636, 0.0002], ["N", 0.1728, 0.6704, 0.014], ["N", 0.336, 0.0053, 0.0134], ["N", 0.1683, 0.1707, 0.0125], ["N", 0.3357, 0.499, 0.0122], ["N", 0.5052, 0.8349, 0.0129], ["N", 0.5064, 0.3371, 0.0109], ["N", 0.6689, 0.6706, 0.0137], ["N", 0.8377, 0.0009, 0.0138], ["N", 0.6682, 0.1693, 0.0129], ["N", 0.8333, 0.5012, 0.0137], ["N", 0.0056, 0.8369, 0.0136], ["N", 0.9957, 0.3361, 0.0136], ["Ga", 0.1676, 0.6668, 0.0531], ["Ga", 0.3325, 0.0016, 0.0535], ["Ga", 0.1671, 0.1679, 0.0522], ["Ga", 0.3333, 0.4989, 0.052], ["Ga", 0.5005, 0.8318, 0.0532], ["Ga", 0.5013, 0.3341, 0.0512], ["Ga", 0.6643, 0.6666, 0.0536], ["Ga", 0.8341, 0.0001, 0.0529], ["Ga", 0.6689, 0.1693, 0.0531], ["Ga", 0.8329, 0.4977, 0.0535], ["Ga", 0.0025, 0.8361, 0.0537], ["Ga", 0.0001, 0.3335, 0.0529], ["N", 0.0, 0.5, 0.0662], ["N", 0.1667, 0.8333, 0.0662], ["N", 0.0, 0.0, 0.0662], ["N", 0.1667, 0.3333, 0.0662], ["N", 0.3333, 0.6667, 0.0662], ["N", 0.3333, 0.1667, 0.0662], ["N", 0.5, 0.5, 0.0662], ["N", 0.6667, 0.8333, 0.0662], ["N", 0.5, 0.0, 0.0662], ["N", 0.6667, 0.3333, 0.0662], ["N", 0.8333, 0.6667, 0.0662], ["N", 0.8333, 0.1667, 0.0662], ["Ga", 0.0, 0.5, 0.1062], ["Ga", 0.1667, 0.8333, 0.1062], ["Ga", 0.0, 0.0, 0.1062], ["Ga", 0.1667, 0.3333, 0.1062], ["Ga", 0.3333, 0.6667, 0.1062], ["Ga", 0.3333, 0.1667, 0.1062], ["Ga", 0.5, 0.5, 0.1062], ["Ga", 0.6667, 0.8333, 0.1062], ["Ga", 0.5, 0.0, 0.1062], ["Ga", 0.6667, 0.3333, 0.1062], ["Ga", 0.8333, 0.6667, 0.1062], ["Ga", 0.8333, 0.1667, 0.1062], ["N", 0.1667, 0.6667, 0.1192], ["N", 0.3333, 1.0, 0.1192], ["N", 0.1667, 0.1667, 0.1192], ["N", 0.3333, 0.5, 0.1192], ["N", 0.5, 0.8333, 0.1192], ["N", 0.5, 0.3333, 0.1192], ["N", 0.6667, 0.6667, 0.1192], ["N", 0.8333, 1.0, 0.1192], ["N", 0.6667, 0.1667, 0.1192], ["N", 0.8333, 0.5, 0.1192], ["N", 0.0, 0.8333, 0.1192], ["N", 1.0, 0.3333, 0.1192], ["Ga", 0.1667, 0.6667, 0.1592], ["Ga", 0.3333, 1.0, 0.1592], ["Ga", 0.1667, 0.1667, 0.1592], ["Ga", 0.3333, 0.5, 0.1592], ["Ga", 0.5, 0.8333, 0.1592], ["Ga", 0.5, 0.3333, 0.1592], ["Ga", 0.6667, 0.6667, 0.1592], ["Ga", 0.8333, 1.0, 0.1592], ["Ga", 0.6667, 0.1667, 0.1592], ["Ga", 0.8333, 0.5, 0.1592], ["Ga", 0.0, 0.8333, 0.1592], ["Ga", 1.0, 0.3333, 0.1592], ["N", 0.0, 0.5, 0.1723], ["N", 0.1667, 0.8333, 0.1723], ["N", 0.0, 0.0, 0.1723], ["N", 0.1667, 0.3333, 0.1723], ["N", 0.3333, 0.6667, 0.1723], ["N", 0.3333, 0.1667, 0.1723], ["N", 0.5, 0.5, 0.1723], ["N", 0.6667, 0.8333, 0.1723], ["N", 0.5, 0.0, 0.1723], ["N", 0.6667, 0.3333, 0.1723], ["N", 0.8333, 0.6667, 0.1723], ["N", 0.8333, 0.1667, 0.1723], ["Ga", 0.0, 0.5, 0.2123], ["Ga", 0.1667, 0.8333, 0.2123], ["Ga", 0.0, 0.0, 0.2123], ["Ga", 0.1667, 0.3333, 0.2123], ["Ga", 0.3333, 0.6667, 0.2123], ["Ga", 0.3333, 0.1667, 0.2123], ["Ga", 0.5, 0.5, 0.2123], ["Ga", 0.6667, 0.8333, 0.2123], ["Ga", 0.5, 0.0, 0.2123], ["Ga", 0.6667, 0.3333, 0.2123], ["Ga", 0.8333, 0.6667, 0.2123], ["Ga", 0.8333, 0.1667, 0.2123], ["N", 0.1667, 0.6667, 0.2254], ["N", 0.3333, 1.0, 0.2254], ["N", 0.1667, 0.1667, 0.2254], ["N", 0.3333, 0.5, 0.2254], ["N", 0.5, 0.8333, 0.2254], ["N", 0.5, 0.3333, 0.2254], ["N", 0.6667, 0.6667, 0.2254], ["N", 0.8333, 1.0, 0.2254], ["N", 0.6667, 0.1667, 0.2254], ["N", 0.8333, 0.5, 0.2254], ["N", 0.0, 0.8333, 0.2254], ["N", 1.0, 0.3333, 0.2254], ["H", 0.3333, 1.0, 0.2463], ["H", 0.1667, 0.1667, 0.2463], ["H", 0.3333, 0.5, 0.2463], ["H", 0.5, 0.8333, 0.2463], ["H", 0.6667, 0.6667, 0.2463], ["H", 0.6667, 0.1667, 0.2463], ["H", 0.8333, 0.5, 0.2463], ["H", 0.0, 0.8333, 0.2463], ["H", 1.0, 0.3333, 0.2463], ["O", 0.9244, 0.1978, 0.9083], ["O", 0.5164, 0.0504, 0.847], ["Y", 0.9929, 0.3183, 0.6327], ["O", 0.4189, 0.728, 0.8525], ["Y", 0.6577, 0.66, 0.639], ["O", 0.1608, 0.517, 0.7863], ["O", 0.7207, 0.3487, 0.9599], ["O", 0.0535, 0.8998, 0.6714], ["O", 0.405, 0.3694, 0.7487], ["O", 0.0215, 0.7184, 0.9099], ["Y", 0.0121, 0.1623, 0.7558], ["Y", 0.3474, 0.1927, 0.7801], ["O", 0.503, 0.2798, 0.8121], ["O", 0.9133, 0.8063, 0.8411], ["Y", 0.061, 0.1771, 0.8777], ["Y", 0.0113, 0.488, 0.7535], ["O", 0.165, 0.0796, 0.8525], ["Y", 0.404, 0.8851, 0.7567], ["O", 0.6478, 0.3248, 0.6126], ["Y", 0.395, 0.8905, 0.8794], ["O", 0.6186, 0.9774, 0.7793], ["O", 0.5128, 0.5943, 0.8996], ["Ba", 0.5534, 0.7869, 0.7018], ["O", 0.0972, 0.4939, 0.9092], ["O", 0.783, 0.2166, 0.6594], ["O", 0.8545, 0.1286, 0.6092], ["Ba", 0.0125, 0.9879, 0.6271], ["O", 0.1722, 0.3168, 0.6125], ["O", 0.8221, 0.3607, 0.7224], ["Ba", 0.7482, 0.1924, 0.8751], ["O", 0.4236, 0.5398, 0.6641], ["Ba", 0.7001, 0.5202, 0.7262], ["Y", 0.0774, 0.8814, 0.8758], ["O", 0.1767, 0.9709, 0.7894], ["Ba", 0.7482, 0.5387, 0.8125], ["O", 0.178, 0.7648, 0.8614], ["O", 0.9047, 0.9467, 0.7784], ["Y", 0.6988, 0.1505, 0.7435], ["Y", 0.5206, 0.7281, 0.9337], ["O", 0.7154, 0.5262, 0.6669], ["Y", 0.6072, 0.1504, 0.8087], ["O", 0.742, 0.871, 0.6645], ["Y", 0.3456, 0.9917, 0.6327], ["Y", 0.9418, 0.2902, 0.6953], ["O", 0.5349, 0.5386, 0.9607], ["Y", 0.3574, 0.333, 0.6334], ["O", 0.356, 0.8433, 0.6635], ["O", 0.3005, 0.1451, 0.6098], ["O", 0.8391, 0.7035, 0.6129], ["Ba", 0.6669, 0.7813, 0.8641], ["O", 0.1856, 0.7918, 0.7416], ["O", 0.8409, 0.091, 0.7219], ["O", 0.7744, 0.7833, 0.7287], ["Y", 0.3589, 0.5061, 0.7736], ["Ba", 0.4172, 0.237, 0.8642], ["Ba", 0.3243, 0.364, 0.9357], ["O", 0.2676, 0.3398, 0.8832], ["O", 0.5744, 0.6211, 0.7914], ["Y", 0.2932, 0.6294, 0.6507], ["O", 0.659, 0.9142, 0.9049], ["O", 0.8922, 0.2679, 0.7719], ["O", 0.0142, 0.9975, 0.905], ["Y", 0.945, 0.34, 0.9428], ["O", 0.1666, 0.2462, 0.7904], ["O", 0.6664, 0.8294, 0.611], ["Y", 0.2963, 0.5505, 0.8801], ["O", 0.0851, 0.4727, 0.667], ["Y", 0.6789, 0.8156, 0.7692], ["O", 0.5158, 0.9768, 0.7209], ["Y", 0.1686, 0.9887, 0.9375], ["O", 0.4193, 0.197, 0.6618], ["O", 0.0081, 0.5373, 0.9642], ["O", 0.0954, 0.0425, 0.7295], ["Y", 0.6832, 0.9992, 0.636], ["Ba", 0.278, 0.325, 0.7023], ["Y", 0.651, 0.3156, 0.654], ["O", 0.3239, 0.6617, 0.6103], ["O", 0.3509, 0.7321, 0.9089], ["Ba", 0.9844, 0.6514, 0.6478], ["O", 0.1054, 0.3676, 0.7294], ["Ba", 0.279, 0.9704, 0.7006], ["O", 0.3461, 0.6784, 0.9627], ["Y", 0.0033, 0.3292, 0.8152], ["O", 0.032, 0.1743, 0.6717], ["O", 0.1053, 0.4724, 0.8496], ["Y", 0.0269, 0.0072, 0.8176], ["Y", 0.9999, 0.5551, 0.8788], ["O", 0.9874, 0.4816, 0.6114], ["O", 0.2964, 0.0042, 0.8983], ["O", 0.5092, 0.4977, 0.6104], ["Y", 0.8489, 0.0059, 0.9343], ["O", 0.8009, 0.3209, 0.8239], ["O", 0.157, 0.8461, 0.6121], ["Y", 0.1778, 0.6813, 0.9378], ["O", 0.4485, 0.7084, 0.7516], ["O", 0.52, 0.0085, 0.6115], ["Ba", 0.7506, 0.546, 0.9308], ["O", 0.8982, 0.6079, 0.7654], ["Y", 0.0272, 0.8447, 0.7577], ["Ba", 0.255, 0.7304, 0.8181], ["O", 0.825, 0.1431, 0.9635], ["O", 0.3214, 0.1637, 0.9609], ["O", 0.9999, 0.9835, 0.9622], ["O", 0.7798, 0.4291, 0.8865], ["O", 0.6916, 0.8412, 0.962], ["O", 0.9392, 0.1349, 0.8391], ["Y", 0.9246, 0.9623, 0.6964], ["O", 0.1262, 0.3403, 0.9626], ["O", 0.4944, 0.1225, 0.7657], ["O", 0.1903, 0.8482, 0.9637]]}, "definitions": "The barrier for holes is the channel's valence edge less the insulator's, and that for electrons is the insulator's conduction edge less the channel's. By our own rule, the glass's valence edge passes over one filled level for every 20 anions, which in oxides usually puts it 0.2 to 0.7 eV under the highest, and with nitrogen can put it further. Its conduction edge passes over up to as many empty levels that are spread over fewer than ten atoms.", "run_times": ["r²SCAN and HSE06 on the channel's crystal (4 atoms): 11 s on 16 vCPUs (Intel Xeon).", "melt, quench and vibrations of the glass with PET-MAD, 6 runs (94 atoms): 1,695 to 3,672 s each on 4 vCPUs (AMD EPYC).", "r²SCAN relaxation of the glass in the DFT code, 6 runs (94 atoms): 184 to 677 s each on 16 vCPUs (Intel Xeon).", "levels of the glass in the DFT code, once with HSE06 and twice with dielectric-dependent PBE0, 6 runs (94 atoms): 364 to 770 s each on 16 vCPUs (Intel Xeon).", "melt and quench of the insulator on the channel with PET-MAD, 10 runs (278 atoms): 1,029 to 1,804 s each on 16 vCPUs (AMD EPYC).", "r²SCAN relaxation of the stack in the DFT code, 10 runs (368 atoms): 343 to 2,339 s each on 16 vCPUs (Intel Xeon)."]}